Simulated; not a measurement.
{"material": "amorphous In₅₅Zn₂₆W₁₉ oxide", "nominal_atomic_percent": {"In": 20.72, "O": 62.34, "W": 7.16, "Zn": 9.79}, "how_its_cells_were_made": "The learned potential PET-MAD-S 1.6 cooled 6 melts of about 98 atoms (starting temperature 3000 to 3500 K) at 65 to 77 K/ps, with its pressure corrected to DFT's, to 45% of their starting temperature, and then to 300 K in a few ps. VASP, in r²SCAN+rVV10 without spin, then relaxed each glass's atoms and volume at 0 K. Springs kept the hot anions from pairing. So fast a quench leaves more disorder than a real glass has, and the composition may really crystallise or unmix.", "cell": "Number 3 of 6. One cell's values scatter about the glass's.", "atoms_in_the_cell": {"In": 20, "O": 61, "W": 7, "Zn": 10}, "structure": {"method": "A learned potential's quench, last relaxed in r²SCAN+rVV10 by our DFT code.", "cubic_cell_side_angstrom": 11.028, "positions_angstrom": {"In": [[5.79, 2.29, 10.32], [2.27, 4.62, 2.91], [0.14, 9.09, 7.95], [5.49, 4.98, 5.91], [8.46, 7.85, 9.21], [0.68, 7.83, 4.82], [8.59, 4.88, 0.97], [6.49, 5.3, 8.95], [2.99, 9.87, 5.69], [5.08, 0.28, 7.65], [2.4, 7.98, 10.92], [3.09, 2.05, 1.12], [10.54, 4.73, 4.44], [0.74, 4.77, 10.72], [5.06, 8.28, 8.94], [4.49, 2.27, 4.7], [1.25, 1.06, 4.01], [6.48, 7.08, 0.74], [7.43, 2.3, 7.06], [5.3, 10.11, 0.7]], "O": [[4.54, 3.6, 0.41], [3.9, 8.83, 4.08], [10.37, 6.47, 0.63], [4.05, 5.96, 2.8], [5.79, 8.04, 2.52], [3.71, 3.08, 2.91], [2.2, 1.34, 10.22], [9.56, 1.51, 2.21], [1.74, 8.37, 6.62], [5.91, 3.78, 4.29], [3.59, 9.1, 1.15], [10.28, 6.41, 5.85], [9.56, 4.42, 2.74], [10.65, 0.83, 5.35], [9.25, 1.93, 8.16], [8.39, 0.86, 10.9], [4.97, 1.05, 0.73], [10.03, 3.59, 0.21], [2.99, 0.14, 7.4], [7.09, 4.34, 7.15], [1.66, 2.65, 7.51], [3.61, 3.7, 6.04], [3.85, 6.59, 5.46], [8.25, 0.45, 6.24], [4.49, 5.21, 7.84], [1.22, 5.95, 4.02], [10.19, 7.59, 3.34], [6.75, 5.27, 1.7], [0.94, 8.49, 1.47], [10.22, 9.19, 6.02], [5.03, 9.29, 6.95], [6.43, 8.89, 10.46], [9.29, 9.62, 8.8], [9.39, 10.36, 3.39], [1.84, 0.65, 2.06], [2.47, 4.37, 9.42], [6.66, 1.01, 8.78], [6.82, 7.36, 7.95], [7.73, 9.27, 4.97], [9.89, 9.8, 0.85], [1.36, 9.5, 9.82], [0.83, 3.13, 3.83], [1.39, 9.72, 4.17], [3.12, 7.62, 8.97], [7.98, 6.24, 10.31], [3.18, 0.7, 4.75], [0.62, 0.16, 8.14], [2.2, 6.05, 0.5], [7.31, 3.65, 10.03], [4.0, 10.34, 9.55], [6.26, 6.86, 4.87], [1.52, 3.55, 1.22], [8.31, 7.94, 1.6], [10.32, 3.95, 6.45], [1.6, 5.44, 7.21], [5.77, 1.48, 6.13], [10.42, 7.12, 8.34], [10.49, 4.62, 8.95], [5.19, 6.42, 10.26], [4.31, 2.43, 8.55], [7.15, 10.58, 1.99]], "W": [[8.81, 0.12, 1.43], [2.23, 10.99, 9.14], [10.22, 7.96, 1.63], [10.87, 5.49, 7.38], [4.7, 7.24, 3.91], [9.29, 10.49, 5.19], [3.12, 3.6, 7.86]], "Zn": [[10.93, 1.85, 7.1], [2.25, 9.8, 2.39], [10.79, 2.99, 2.03], [6.64, 8.33, 6.23], [7.46, 8.83, 3.16], [5.37, 4.16, 2.39], [9.18, 3.15, 9.6], [3.77, 5.2, 10.71], [3.02, 6.85, 7.23], [8.51, 0.27, 8.99]]}}, "density": {"method": "The volume that VASP's r²SCAN+rVV10 gave after the learned potential's quench.", "known_error": "It was 4% from the measured density (root mean square) in 45 oxide glasses and dense films.", "g_per_cm3": 6.45}, "thermal_conductivity": {"method": "Calculated by the harmonic theory of Allen and Feldman, in r²SCAN+rVV10 without spin, by our plane-wave PAW DFT code. That relaxed the cell's atoms again at its volume, to 0.003 eV/Å, and found its force constants by perturbation theory, at 500 eV and Γ. They were interpolated to 4×4×4 wavevectors, with the long-ranged forces of the Born charges. A mode's diffusivity sums its couplings to the others by the heat flux, and we gave that sum's delta function a Gaussian's standard deviation of 0.99 meV, which is four spacings of the lower half of the modes. The modes have Bose–Einstein statistics, and the structure is frozen at every temperature. Anharmonicity, the long free paths of sound waves, any electrons' heat and a film's interfaces are left out.", "known_error": "It usually reads low, and it failed its check on films. For about 55 bulk oxide glasses at room temperature, it gave a median 0.8 of the measured value, and 0.65 to 1.1 for eight in ten. About a quarter of those were measured as diffusivities, which we multiplied by our own heat capacities. For 19 oxide and nitride films the median was 0.8 too, but that range was 0.5 to 1.6, and it predicted the changes between one laboratory's films no better than assuming none. In–Zn and In–Ga–Zn oxides read 0.45 to 0.75, and no oxide of Hf or Zr could be checked. Other temperatures are nearly unchecked, and the cold values can be much lower still, as Si₃N₄'s was at 100 K.", "cautions": ["Some of these results are doubtful; see the notes after them."], "at_300_k_w_per_m_k": 0.659, "along_x_y_and_z_at_300_k_w_per_m_k": [0.63, 0.668, 0.679], "by_temperature_w_per_m_k": {"100 K": 0.39, "150 K": 0.499, "200 K": 0.573, "250 K": 0.624, "300 K": 0.659, "400 K": 0.702, "500 K": 0.726, "600 K": 0.74}, "notes_on_the_results": {"cautions": ["In this cell, some interpolated modes away from Γ are imaginary, and are left out."]}}, "dielectric_response": {"method": "Perturbation theory in r²SCAN+rVV10 by our DFT code, on a shifted 2×2×2 mesh, with the ions' part from the harmonic modes at Γ. One soft mode can dominate that part in a cell.", "known_error": "These weren't themselves checked against measurements. In 356 oxide cells both constants were a median 2% above those of a method in VASP, whose static constant erred by about 25% against measured oxides. That one was 1.6 to 1.8 times too high for five of nine films with much La or Zr, and only 0.4 to 0.6 of the four highest measured constants, those of Nb₂O₅, SrTa₂O₆, LaLuO₃ and a bismuth borate.", "electronic_dielectric_constant": 4.18, "static_dielectric_constant": 21.7, "mean_born_charges_e": {"In": 3.28, "O": -2.09, "W": 5.58, "Zn": 2.29}}, "run_times": ["r²SCAN+rVV10 relaxation, perturbation theory with a field and Allen–Feldman sums in our DFT code (98 atoms): 614 s on 16 vCPUs (AMD EPYC)."]}